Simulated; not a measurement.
{"formula": "MnNbPdSe4", "space_group": "Cm", "property": "plasma frequency and Fermi velocity", "method": {"name": "r²SCAN", "program": "The DFT code and BoltzTraP2 26.3.1", "known_error": "In our tests on 28 metals, its plasma frequencies missed the measured ones by 13% in the median and were mostly too high, most of all in the magnets Fe and FeSn, at 1.7 and 2.6 times the measured."}, "notes": ["BoltzTraP2 interpolated the bands from 1002 irreducible k-points. The sums over the Fermi surface are at 300 K, without spin–orbit coupling, averaged over magnetic domains. The plasma frequency is Drude's, unscreened. All electrons are taken to have one mean free path λ, which isn't calculated. Correlations that make electrons heavier are left out.", "These are the figures of the magnetic order that is given, and can change much with that order.", "The remaining notes are on the crystal's structure and ground state.", "Without a U, r²SCAN can turn an insulating sulfide or selenide with moments into a metal, as r²SCAN did GaV₄S₈ in our tests, though most such metals had no gap in HSE06 either.", "r²SCAN can give a metal moments that are too large, or that the real one lacks, and can choose the wrong order."], "caution": "The crystal's structure or ground state is in some doubt; see the notes after the results.", "values": {"plasma_frequency_eV": 1.78, "rms_fermi_velocity_1e5_m_per_s": 2.27, "resistivity_times_mean_free_path_1e-16_ohm_m2": 38.4, "lowest_plasma_frequency_eV": 0.91, "highest_plasma_frequency_eV": 2.27, "resistivity_times_mean_free_path_along_best_axis_1e-16_ohm_m2": 24.6, "resistivity_times_mean_free_path_along_worst_axis_1e-16_ohm_m2": 116}, "structure": {"cell": {"a": 13.757, "b": 3.532, "c": 6.754, "beta": 116.57}, "sites": [["Mn", "2a", 0, 0, 0], ["Pd", "2a", 0.2258, 0, 0.1184], ["Nb", "2a", 0.7455, 0, 0.7857], ["Se", "2a", 0.0959, 0, 0.7038], ["Se", "2a", 0.3648, 0, 0.7018], ["Se", "2a", 0.6354, 0, 0.2719], ["Se", "2a", 0.8709, 0, 0.1914]], "relaxed_in": "r²SCAN", "starting_structure": "a calculated one from the Open Quantum Materials Database"}, "ground_state": {"method": "r²SCAN", "program": "dft", "energy_above_hull_meV_per_atom": 118, "magnetic_order": "antiferromagnetic"}, "notes_on_the_results": {"notes": ["The plasma frequency is 2.27 eV along b, 1.88 at 2° from a and 0.91 at 2° from the normal to the ab plane, with a root mean square of 1.78. On their own k-mesh, these sums have 0.49 states per eV and atom at the Fermi level.", "The resistivity times λ is 24.6 × 10⁻¹⁶ Ω m² along b, 34.8 along a and 116 normal to the ab plane, with a harmonic mean of 38.4.", "The remaining notes are on the crystal's structure and ground state.", "In its magnetic order, a distortion shifts atoms by up to 0.01 Å, which is averaged out in the structure that is given."]}, "run_times": {"this_property": ["r²SCAN single point with band energies, 6 runs (14 atoms, 336 k-points, spin-polarised): from 83 s (bands at 148 k-points) to 3.9 min (bands at 320 k-points) on 16 vCPUs (AMD EPYC), summing to 16 min.", "BoltzTraP2, band interpolation and Boltzmann transport, 3 runs (14 atoms): from 3 s (8 bands, 148 irreducible k-points) to 5 s (10 bands, 1,002 irreducible k-points) on 4 vCPUs (AMD EPYC), summing to 11 s.", "Together these used 4.3 vCPU-hours."]}}